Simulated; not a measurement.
{"formula": "GdAlO3", "space_group": "Pnma", "property": "a calculation that gave no result", "of": {"calculation": "a search for hops in a learned potential", "settings": {"ion": "O", "by": "interstitial"}}, "method": {"name": "a search for hops in a learned potential, for the crystal as relaxed in r²SCAN", "program": "UPET 0.3.1, and the DFT code"}, "notes": ["The remaining notes are on the crystal's structure and ground state.", "The gap in r²SCAN is typically 20 to 30% too narrow, by our tests.", "r²SCAN can choose the wrong magnetic order, or give one to a crystal that really has none."], "structure": {"cell": {"a": 5.307, "b": 7.444, "c": 5.247}, "sites": [["Gd", "4c", 0.0396, 0.25, 0.4911], ["Al", "4a", 0, 0, 0], ["O", "4c", 0.4849, 0.25, 0.5742], ["O", "8d", 0.2147, 0.5395, 0.7152]], "relaxed_in": "r²SCAN", "starting_structure": "a measured one from the Crystallography Open Database"}, "ground_state": {"method": "r²SCAN", "program": "dft", "energy_above_hull_meV_per_atom": 0, "magnetic_order": "antiferromagnetic"}, "notes_on_the_results": {"notes": ["No barrier is given for interstitial O, since the search in the learned potential failed to reach the saddle of a hop that may decide the barrier. So DFT had no sound path to calculate. The search ran in the learned potential PET-OMat, in a supercell of 80 atoms that repeats every 10.5 Å, with the crystal's lattice held. The interstitial and its saddles were then relaxed again in a cell of 320 atoms (14.9 Å), whose energies are given. The potential has no notion of charge. The interstitial can rest in several forms. Form A is at (0.23, 0.02, 0.36), with 1 Al at 1.80 Å and 1 O at 1.45 Å. Form B, which is 0.07 eV higher, is at (0.09, 0.21, 0.99), with 1 Al at 1.80 Å and 1 O at 1.46 Å. Form C, which is 0.08 eV higher, is at (0.10, 0.69, 0.15), with 1 Al at 1.85 Å and 1 O at 1.46 Å. Form D, which is 0.11 eV higher, is at (0.30, 0.02, 0.06), with 1 Al at 1.81 Å and 1 O at 1.43 Å. Energies are counted from the interstitial's lowest form. The interstitial's lowest hops are one from form B to form C, of 0.74 Å, with its saddle at 0.52 eV; one from form B to form D, of 2.51 Å along ⟨110⟩, at 0.52 eV; one from form A to form B, in which 2 atoms move together, by 2.45 and 0.81 Å, at 0.66 eV; one from form C to form D, of 2.51 Å, at 0.70 eV; one from form B to form D, in which 2 atoms move, but not in step, by 1.99 and 1.91 Å, at 0.74 eV. Of 40 candidate hops, 19 were followed to a saddle. As the potential relaxes them, without DFT, the hops that it followed to a saddle cross the crystal along b at 0.70 eV, which is at best an upper limit. That figure doesn't count as a value. As the potential relaxes it, a form of the interstitial has equivalent places 0.6 Å apart, which the search counts as one. No saddle was sought for the step between them, so if the path needs that step, the barrier may be higher. Halfway along, and roughly relaxed by the potential in the smaller cell, 3 hops whose saddles weren't reached lie at 0.01 eV (though its saddle is probably over 0.11), 0.37 eV and 0.38 eV. The search broke down there, so that is no result. 2 of their bands had their highest images at 0.76 eV and 32.52 eV when given up, which is no result either. Every barrier, place, length and energy here, but the perfect crystal's, comes from structures that the learned potential relaxed and DFT didn't. Fixed settings of the search for hops, unless a run says otherwise: BFGS relaxes the defect's forms to 0.015 eV/Å or for 150 steps, whichever comes first. Each hop is first relaxed halfway along, in up to 5 of the roomiest ways past the atoms in between. Only hops that may bear on a barrier, and a few more, get a band, by one of those ways. Another way gets one only if its middle lies below that band's top, so a lower way can be missed. A band starts with 5 to 9 images between its ends, and has springs of 1 eV/Å² and the improved tangent. FIRE moves it to 0.3 eV/Å or for 25 steps, and then, with its top image climbing and looser limits for the others, to 0.04 eV/Å or for 80 steps. A band that passes a resting place is split there. A top image that hasn't settled is then moved on its own, by BFGS. A hop is given up if its ends relax to other places, if over 0.12 eV/Å is left on its top image, or if an atom jumps over 2.2 Å between images. In a larger cell BFGS relaxes each form and saddle to 0.01 eV/Å or for 110 steps, with a saddle kept from moving along its band. Any band still running 120 minutes into the search is stopped, and so is any relaxation at 180 minutes. Within one search, any second potential only recalculates the energies, with no atom moved, and its figures aren't given here."]}, "run_times": {"this_calculation": ["The learned potential PET-OMat, relaxations and nudged elastic bands for an interstitial's hops, then single points of the smaller cell in MACE-MPA-0 (81 atoms, at least 19 paths, minima and saddles relaxed again with 321 atoms): 72 min on 16 vCPUs (AMD EPYC)."]}}